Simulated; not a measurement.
{"formula": "Ba3InRu2O9", "space_group": "P6_3/mmc", "property": "Mössbauer parameters", "of": {"nucleus": "99Ru"}, "method": {"name": "r²SCAN", "program": "dft", "known_error": "In our tests its isomer shifts missed 11 measured ones by 0.06 mm/s on average, of a range of 1.9."}, "notes": ["The parameters are for atoms at rest. Velocities are for the γ ray of 89.4 keV. The coupling is eQVzz, for the excited level's tabulated quadrupole moment Q of +231 mb (Stone, IAEA, INDC(NDS)-0833, 2021).", "The hyperfine field rests on the calculated magnetic order, leaves out its orbital and dipolar parts, which can be as large, and isn't given as a value. In our tests on two oxides, with parallel spins, it was 0.9 and 2.9 times the measured one.", "The isomer shift is against Ru metal, from the density at the nucleus by a straight line that is fitted to the measured shifts of 11 sites. Four of those are complex ions, which we calculated in salts of our own choice. We haven't compared this nucleus's calculated couplings with measured ones.", "Spin–orbit coupling is left out, which can move the gradients at and beside In. In our tests it moved some heavy elements' by next to nothing, and Bi's in Bi₂Se₃ by over half.", "The gradients are those of the magnetic state, whose order, uneven filling of the orbitals or slight distortion can give a site a gradient or an asymmetry that the structure's symmetry forbids.", "The gradient at Ru depends on how its open d shell is filled, which spin–orbit coupling, left out here, can change. In our tests on four salts of Fe with nearly degenerate d orbitals, the splittings were mostly 1.6 to 3 times too large.", "The remaining notes are on the crystal's structure and ground state.", "r²SCAN can choose the wrong magnetic order, or give one to a crystal that really has none."], "caution": "The crystal's structure or ground state is in some doubt; see the notes after the results.", "values": {"sites": {"Ru": {"isomer_shift_mm_per_s": -0.11, "quadrupole_coupling_mm_per_s": -0.71, "Vzz_1e21_V_per_m2": -9.15, "asymmetry": 0, "Vzz_axis": "along c", "contact_hyperfine_field_T": null}}}, "structure": {"cell": {"a": 5.855, "c": 14.258}, "sites": [["Ba", "2b", 0, 0, 0.25], ["Ba", "4f", "1/3", "2/3", 0.0926], ["In", "2a", 0, 0, 0], ["Ru", "4f", "1/3", "2/3", 0.6603], ["O", "6h", 0.5117, 0.0234, 0.25], ["O", "12k", 0.1721, 0.3442, 0.5865]], "relaxed_in": "r²SCAN", "starting_structure": "a measured one from the Crystallography Open Database"}, "ground_state": {"method": "r²SCAN", "program": "dft", "energy_above_hull_meV_per_atom": 0, "magnetic_order": "antiferromagnetic"}, "notes_on_the_results": {"notes": ["At Ru the calculation gives a contact hyperfine field of size 42.5 T.", "By Löwdin's projections, Ru's d orbitals hold 6.11 electrons, and dxy + dx²−y² − (dxz + dyz)/2 − dz² is −0.24, with z along the axis of Vzz. These counts move charge from anions to cations, so they compare only between sites with like neighbours, and to about 0.03 electron. A positive imbalance makes Vzz more positive, but uneven p orbitals, which aren't counted, often outweigh it.", "The remaining notes are on the crystal's structure and ground state.", "Without a U, the gap in r²SCAN of a compound with moments on an open d shell can be several times too narrow.", "The ground state leaves out spin–orbit coupling, which is strong on Ru, and can change or remove the moments, and with them the order and any gap."]}, "run_times": {"this_property": ["r²SCAN single point with electric field gradients (30 atoms, 147 k-points, spin-polarised): 42 s on 16 vCPUs (AMD EPYC).", "r²SCAN single point (30 atoms, 147 k-points, spin-polarised): 49 s on 16 vCPUs (AMD EPYC).", "Together these used 24 vCPU-minutes."]}}